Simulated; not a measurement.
{"formula": "NaV2O5", "space_group": "Pmmn", "property": "the electronic and static permittivities, Born charges and optical vibrations at Γ", "method": {"name": "the dielectric response, starting from the crystal as relaxed in r²SCANh", "program": "our DFT code", "run_in": "r²SCAN, with PBEsol+U's ε∞", "as_run": ["A magnet's response isn't set up here in r²SCANh, so the crystal was relaxed again in r²SCAN. Its cell is then 0.6% larger, and its gap on the k-mesh is 0.87 eV."], "in_general": "Perturbation theory gives the electronic permittivity and, except in most magnets, the Born charges. Where it can't take the ground state's functional, another stands in. Harmonic vibrations give the ions' part. Against measurements, r²SCAN's electronic permittivity was typically 5% off (HSE06's 2%), at worst 31% high or 66% low, and the top frequency 3%. Across 120 crystals, r²SCAN's static permittivity was typically 4% off below 20, and 21% above. Our DFT code gives the electrons' response and force constants. A repeat uses VASP. Our own scripts take slopes where runs give only forces or Berry phases, impose symmetry and sum rules, find the modes, and apply Gonze and Lee's formulas."}, "notes": ["A magnet's response isn't set up here in r²SCANh, so the crystal was relaxed again in r²SCAN. Its cell is then 0.6% larger, and its gap on the k-mesh is 0.87 eV."], "caution": "Some of these results are doubtful; see the notes after them.", "values": {"electronic_permittivity": "8.36 (in PBEsol+U, on the structure from r²SCAN)", "static_permittivity": 13.2, "refractive_index": "2.891 (in PBEsol+U, on the structure from r²SCAN)", "birefringence": "2.168 (in PBEsol+U, on the structure from r²SCAN)", "lowest_optical_vibration_at_Γ_in_cm⁻¹": "92 (in r²SCAN)", "highest_vibration_at_Γ_without_the_longitudinal_shift_in_cm⁻¹": "1009 (in r²SCAN)", "highest_vibration_at_Γ_with_the_longitudinal_shift_in_cm⁻¹": 1059}, "structure": {"origin_choice": 2, "cell": {"a": 3.58, "b": 11.214, "c": 4.804}, "sites": [["Na", "2a", 0.25, 0.25, 0.138], ["V", "4e", 0.25, 0.599, 0.392], ["O", "2b", 0.25, 0.75, 0.5191], ["O", "4e", 0.25, 0.0722, 0.4866], ["O", "4e", 0.25, 0.6162, 0.0616]], "relaxed_in": "r²SCANh", "starting_structure": "a measured one from the Crystallography Open Database"}, "notes_on_the_results": {"notes": ["Our DFT code calculated the vibrations at Γ and the Born charges in r²SCAN, from the forces and the Berry phases with atoms moved, for the relaxed crystal, in its magnetic order and averaged over that order's domains. Perturbation theory here doesn't take that functional with spin, so the electronic permittivity is PBEsol+U's, on the same structure. HSE06 gave no electronic permittivity. The response to a field didn't converge with the k-points of our usual mesh, and no finer one was run. So PBEsol stood in, with a U of 2.4 eV on V. In our tests PBEsol+U's value was 8 to 34% above HSE06's in seven magnets, so it doesn't compare well with another crystal's in HSE06.", "Electronic permittivity ε∞, with the ions held: 4.97 along a, 16.51 along b and 3.59 along c, with a mean of 8.36. Well below the gap and above the vibrations, the mean gives a refractive index of 2.891, and the birefringence is 2.168.", "Born charges in e, as means over directions: Na +1.03 (principal values +0.62, +1.08 and +1.38), V +3.20 (principal values +1.65, +3.58 and +4.36), O1 +0.32 (principal values −1.05, −0.88 and +2.89), O2 −2.72 (principal values −3.95, −3.78 and −0.44), O3 −1.15 (principal values −2.45, −0.68 and −0.32).", "Static permittivity, with the ions free and the cell held: 9.99 along a, 23.4 along b and 6.27 along c, with a mean of 13.2. Of the 4.86 that the ions add to the mean, 1.29 comes from the vibration at 575 cm⁻¹ (kinetic energy 75% O and 25% V), 0.84 from that at 528 cm⁻¹ (100% O) and 0.81 from that at 513 cm⁻¹ (70% O and 30% V). The lowest vibration that adds 0.1 or more is at 136 cm⁻¹ (87% Na), and adds 0.10. The polar vibrations' mean frequency, weighted by what each adds and taken over inverse squares, is 317 cm⁻¹.", "Optical vibrations at Γ, without the longitudinal shift, run from 92 to 1009 cm⁻¹, and number 45. The lowest one's kinetic energy is 39% V, 39% O and 22% Na, and the highest one's 74% O and 26% V. With the field that a long polar wave brings, the highest frequency in any direction is 1059 cm⁻¹.", "For comparison, the crystal was relaxed again and calculated wholly in PBEsol, with a U of 2.4 eV on V. Its volume there is 1.3% larger. That gives a mean electronic permittivity of 8.28 and no firm static one, with the lowest vibration at 324i cm⁻¹."], "on_the_method": {"caveats": ["Our DFT code calculated the vibrations at Γ and the Born charges in r²SCAN, from the forces and the Berry phases with atoms moved, for the relaxed crystal, in its magnetic order and averaged over that order's domains. Perturbation theory here doesn't take that functional with spin, so the electronic permittivity is PBEsol+U's, on the same structure. HSE06 gave no electronic permittivity. The response to a field didn't converge with the k-points of our usual mesh, and no finer one was run. So PBEsol stood in, with a U of 2.4 eV on V. In our tests PBEsol+U's value was 8 to 34% above HSE06's in seven magnets, so it doesn't compare well with another crystal's in HSE06."]}}, "run_times": {"this_calculation": ["Our DFT code, r²SCAN single point, 3 runs (32 atoms, spin-polarised): from 38 s (24 k-points) to 90 s (96 k-points) on 16 vCPUs, summing to 2.8 min.", "Our DFT code, r²SCAN relaxation (32 atoms, 48 k-points, spin-polarised, 7 steps): 99 s on 16 vCPUs (AMD EPYC).", "Our DFT code, r²SCAN single point with band energies, 2 runs (32 atoms, 96 k-points, spin-polarised): 61 s (bands at 43 k-points) and 78 s (bands at 125 k-points) on 16 vCPUs (AMD EPYC).", "Our DFT code, r²SCAN finite-difference Γ-point phonons with their ground state (32 atoms, 60 k-points, spin-polarised): 2.1 h on 16 vCPUs (Intel Xeon).", "Our DFT code, r²SCAN single point with Berry-phase polarisation, 53 runs (32 atoms, 168 k-points, spin-polarised): 3.0 to 15 min each on 16 vCPUs, summing to 6.4 h.", "Our DFT code, HSE06 single point (32 atoms, 18 k-points, spin-polarised): 5.5 min on 16 vCPUs (AMD EPYC).", "Our DFT code, HSE06 DFPT permittivity and Born charges with their ground state (32 atoms, 18 k-points, spin-polarised): 87 min on 32 vCPUs (AMD EPYC).", "Our DFT code, PBEsol+U single point (32 atoms, 24 k-points, spin-polarised): 33 s on 4 vCPUs (AMD EPYC).", "Our DFT code, PBEsol+U single point, 3 runs (32 atoms, spin-polarised): from 28 s (96 k-points) to 62 s (108 k-points) on 16 vCPUs, summing to 2.2 min.", "Our DFT code, PBEsol+U single point with band energies, 4 runs (32 atoms, spin-polarised): from 34 s (108 k-points, bands at 63 k-points) to 96 s (96 k-points, bands at 48 k-points) on 16 vCPUs, summing to 4.4 min.", "Our DFT code, PBEsol+U DFPT permittivity and Born charges with their ground state (32 atoms, 60 k-points, 144-point k-mesh for the field's response in a reduced basis, spin-polarised): 10 min on 16 vCPUs (AMD EPYC).", "Our DFT code, PBEsol+U relaxation (32 atoms, 48 k-points, spin-polarised, 5 steps): 2.3 min on 16 vCPUs (Intel Xeon).", "Our DFT code, PBEsol+U DFPT Γ-point phonons, permittivity and Born charges with their ground state (32 atoms, 60 k-points, 576-point k-mesh for the field's response in a reduced basis, spin-polarised): 36 min on 32 vCPUs (AMD EPYC).", "Together these used 209 vCPU-hours."]}}